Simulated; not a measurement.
{"film": "amorphous Hf₂Si₂O₅N₂", "guest": "Cu", "charge": "+1", "method": "Plane-wave PAW DFT in our DFT code, at Γ, in fixed periodic cells with one added atom of the guest. Many starts were proposed by a learned potential, and r²SCAN found every structure here, with a cutoff of 330 eV, coarse grids and a held total spin. Energies are single points at those structures, with a free spin and the program's search for lower electronic states, in r²SCAN, r²SCAN+rVV10 and PBEsol at 570 eV, and in HSE06 and DD-PBE0 at 510 eV. (The cutoffs are smooth, and the program's warnings quote their upper ends, 10% higher.) Another method may prefer another site, spin or path than r²SCAN's. DD-PBE0 is PBE0 with 1/ε∞ of exact exchange, here 0.27. A full shell with a wide gap was tested for a magnetic state only in r²SCAN. There is no spin–orbit coupling, and no thermal or zero-point term. A cell's highest filled and lowest empty Kohn–Sham levels are given where they lie at the guest, shifted for its images, which can put them outside the gap.", "cells": "The film is modelled by 6 periodic cells, with no surface, which were chosen from 12 for a low energy, a wide gap and few dangling bonds. First the learned potential PET-MAD-S 1.6 quenched them from the melt at a median rate of about 70 K/ps, with springs to keep hot anions from pairing. r²SCAN, in an earlier build of our DFT code, then aged each by keeping whichever of over 100 local disturbances lowered it, and r²SCAN+rVV10 relaxed it to zero stress. This record uses 2 of them.", "check_against_measurements": "This film and charge haven't been checked. In the method's main check, which it missed, singly charged ions' barriers in SiO₂ and As₂Se₃ were about a quarter too low. Six looser comparisons were from 56% too low to 31% too high, and four disputed or doubtful measurements were missed by factors of 2 to 9.", "known_errors": "Cells' barriers scatter by a median 21% of their mean. A missed chain leaves a barrier too high, and a missed site too low. Searched twice as hard from another seed, 11 barriers under 2.8 eV moved by a mean of 7% (37% at worst). Higher ones are usually too high: 11 moved by a mean of 12% (39% at worst), mostly downwards. The RPA, at r²SCAN's structures, differed from 113 full shells' barriers by a mean of 4%, and VASP's r²SCAN from 14 barriers by 1%. In cells four times as large, 9 barriers at charge +1 moved by a mean of 1.4%, and 3 other saddles weren't found again. Real films have rarer and deeper traps, and other defects, than a few small cells do.", "film_alone": {"atoms_in_a_cell": {"Hf": 20, "N": 20, "O": 50, "Si": 20}, "density_g_per_cm3": 6.31, "r²SCAN_permittivity_at_Γ_as_a_median_of_three_cells": {"static": 11.9, "optical": 3.76}, "gap_at_Γ_eV": {"r²SCAN": 3.48, "r²SCAN+rVV10": 3.44, "PBEsol": 3.03, "HSE06": 4.38, "DD-PBE0": 5.3}}, "definitions": "A cell's barrier is the highest top on the lowest chain of hops found that takes the guest from its lowest site to a site at least 10 Å away, and counts from the lowest site. The search, in r²SCAN, pulled the guest from the low sites in many directions, ran elastic bands between some of them, converged the saddles that mattered, and relaxed to both sides of each. The other methods were run only at the first site and r²SCAN's one or two highest tops, so they can miss their own highest. It's that atom's own barrier, with no field and no other defect. The charge is the whole cell's, and the barrier has no correction for its images. The film's strain energy is that of its atoms as they stand, with the guest taken away, over the untouched film. Its lasting change compares the last site with the first, each emptied and relaxed. Two of the film's atoms count as bonded up to 0.33 Å over their covalent radii's sum, unless both are Si, Ge, B or P and they share two or more N, O or C neighbours. A bond is listed as broken or made only if their distance also changes by over 0.5 Å, and a metal's contacts with metals, Si or Ge aren't listed.", "this_charge's_mean_energy_over_the_stablest_at_mid-gap_eV": {"r²SCAN": 0.0, "HSE06": 0.0}, "mean_barrier_eV": {"r²SCAN": 1.61, "r²SCAN+rVV10": 1.63, "PBEsol": 1.78, "HSE06": 1.49, "DD-PBE0": 1.49}, "methods_spread_percent_of_r²SCAN's": 18, "methods_agree_on_the_cells'_order": false, "rates": {"about": "log₁₀ of the rate a second of such a move, from each method's mean barrier, with an assumed prefactor of 10¹³ a second, no field, and the film and the charge unchanged. An error of 0.2 eV is 1.5 powers of ten at 400 °C.", "100 °C": {"r²SCAN": -8.7, "r²SCAN+rVV10": -9.0, "PBEsol": -11.0, "HSE06": -7.1, "DD-PBE0": -7.1, "r²SCAN's_slowest_and_fastest_cells": [-9.5, -8.0]}, "400 °C": {"r²SCAN": 0.9, "r²SCAN+rVV10": 0.8, "PBEsol": -0.3, "HSE06": 1.8, "DD-PBE0": 1.8, "r²SCAN's_slowest_and_fastest_cells": [0.5, 1.3]}}, "by_cell": {"cell 1": {"search": "331 pulls and 17 bands met 77 sites and 11 converged saddles, in 7,588 force calls, of which the last 3,745 gained little or nothing.", "barrier_eV": {"r²SCAN": 1.56, "r²SCAN+rVV10": 1.56, "PBEsol": 1.72, "HSE06": 1.59, "DD-PBE0": 1.6, "RPA on r²SCAN's orbitals, at Γ only, with a screening cutoff of 400 eV": 1.56}, "r²SCAN": {"lowest_site": {"film's_bonds_changed": "none", "neighbours_Å": "N 1.90, N 1.97, O 2.18, O 2.25, Hf 2.73", "guest's_Bader_charge_e": 0.57, "cell's_moment_μB": 0, "highest_filled_level": {"over_the_film's_valence_edge_eV": 0.07, "share_on_the_guest": 0.53}, "film's_strain_energy_eV": 0.74, "atoms_within_3.6_Å_of_the_guest_xyz": "N 1.41 1.18 0.48; N -0.73 -0.79 -1.65; O -0.83 -0.98 1.76; O -2.00 1.03 -0.08; Si 0.07 0.58 -2.41; Hf -2.55 -0.84 0.46; Si 0.62 2.25 1.50; Hf 2.61 -0.40 1.13; O 0.40 2.15 -1.93; Si -0.70 -2.48 -1.41; O -0.47 1.52 2.50; O 1.77 0.26 -2.41; Si -1.34 0.11 2.84; O 0.74 -3.10 -0.86; N -1.85 -2.79 -0.21; O -0.44 3.30 0.73; O 2.01 -2.29 1.72"}, "highest_top": {"distance_from_the_lowest_site_Å": 2.0, "film's_bonds_changed_since_then": "none", "neighbours_Å": "O 1.80, O 1.87, Si 2.20, O 2.28, N 2.41", "guest's_Bader_charge_e": 0.57, "cell's_moment_μB": 0, "highest_filled_level": {"over_the_film's_valence_edge_eV": 0.07, "share_on_the_guest": 0.53}, "film's_strain_energy_eV": 1.3, "atoms_within_3.6_Å_of_the_guest_xyz": "O -1.55 -0.58 0.70; O 1.26 0.60 -1.25; Si 0.79 -1.15 -1.71; O 0.27 1.68 1.53; N 2.07 -0.46 1.15; N -0.11 -2.46 -0.97; Si 1.35 0.56 2.26; Hf 0.95 2.56 -0.35; Hf -1.74 0.74 2.23; O -0.66 2.83 -1.32; O 0.21 -0.15 3.22; N -0.24 -1.06 -3.05; O -2.62 1.82 0.66; O 2.47 -1.44 -1.63; Hf -1.77 -2.54 1.21; Hf 3.49 0.29 -0.43"}, "hops": [{"top_eV": 1.56, "neighbours_at_the_top_Å": "O 1.80, O 1.87, Si 2.20, O 2.28, N 2.41", "next_site_eV": 0.17, "neighbours_there_Å": "N 1.98, N 2.04, O 2.24", "guest_moves_Å": 4.6, "film's_largest_move_Å": 0.3, "lesser_sites_passed": 1}, {"top_eV": 1.2, "neighbours_at_the_top_Å": "O 1.83, O 1.94, N 2.56", "next_site_eV": 0.16, "neighbours_there_Å": "N 1.85, O 1.86, N 2.47", "guest_moves_Å": 3.9, "film's_largest_move_Å": 0.4}, {"top_eV": 1.46, "neighbours_at_the_top_Å": "O 2.02, O 2.13, O 2.24, O 2.56", "next_site_eV": 0.7, "neighbours_there_Å": "N 1.87, O 1.92, N 2.02", "guest_moves_Å": 4.7, "film's_largest_move_Å": 0.3, "lesser_sites_passed": 3}, {"top_eV": 1.08, "neighbours_at_the_top_Å": "N 1.95, O 2.05, O 2.12", "next_site_eV": 0.42, "neighbours_there_Å": "N 1.95, O 1.96, O 2.30", "guest_moves_Å": 2.4, "film's_largest_move_Å": 0.4, "lesser_sites_passed": 1}], "film's_bonds_changed_at_the_end": "none", "lasting_change_in_the_film_eV": 0.0}}, "cell 2": {"search": "160 pulls and 8 bands met 72 sites and 12 converged saddles, in 5,238 force calls, of which the last 3,933 gained little or nothing.", "barrier_eV": {"r²SCAN": 1.66, "r²SCAN+rVV10": 1.69, "PBEsol": 1.84, "HSE06": 1.39, "DD-PBE0": 1.39}, "r²SCAN": {"lowest_site": {"film's_bonds_changed": {"broken": {"Si–O": 1}, "made": {"Hf–O": 2, "Si–O": 1}}, "neighbours_Å": "N 1.89, O 1.97, O 2.26", "guest's_Bader_charge_e": 0.63, "cell's_moment_μB": 0, "highest_filled_level": {"over_the_film's_valence_edge_eV": 0.17, "share_on_the_guest": 0.69}, "film's_strain_energy_eV": 0.67, "atoms_within_3.6_Å_of_the_guest_xyz": "N -1.24 -1.43 -0.06; O 1.35 1.40 0.28; O -0.94 2.02 -0.35; O 2.63 -0.82 0.21; Si -2.75 -0.63 -0.03; Si 2.73 0.75 -0.27; O -2.60 0.02 1.47; O 0.90 -1.06 -2.67; Hf 0.09 2.78 1.31; O 0.68 -1.18 2.77; Hf -1.22 -1.64 2.33; Hf 1.84 -2.30 1.41; O -2.93 0.68 -1.30; O 1.48 -2.90 -0.60; Hf -0.51 -3.29 -0.58; Si -2.15 2.29 -1.31; O -0.53 1.78 2.91; Si 1.60 0.34 -3.13; N 2.85 0.59 -2.01"}, "highest_top": {"distance_from_the_lowest_site_Å": 3.9, "film's_bonds_changed_since_then": {"broken": {"Hf–O": 1}}, "neighbours_Å": "O 1.89", "guest's_Bader_charge_e": 0.74, "cell's_moment_μB": 0, "highest_filled_level": {"over_the_film's_valence_edge_eV": -0.35, "share_on_the_guest": 0.81}, "lowest_empty_level": {"over_the_film's_valence_edge_eV": 2.11, "share_on_the_guest": 0.62}, "film's_strain_energy_eV": 0.47, "atoms_within_3.6_Å_of_the_guest_xyz": "O -0.01 -1.19 1.46; O -1.05 -1.72 -1.83; Si 1.09 -2.37 1.19; N 1.27 -2.67 -0.52; O -2.51 -1.26 1.24; O 2.29 1.92 -1.24; Hf -1.52 -0.47 2.85; Si 0.01 -2.92 -1.63; N -0.51 1.39 3.10"}, "hops": [{"top_eV": 1.48, "neighbours_at_the_top_Å": "O 1.93, O 1.99, O 2.05", "next_site_eV": 1.24, "neighbours_there_Å": "O 1.93, O 1.97, O 2.08", "guest_moves_Å": 2.9, "film's_largest_move_Å": 0.6, "lesser_sites_passed": 1}, {"top_eV": 1.66, "neighbours_at_the_top_Å": "O 1.89", "next_site_eV": 0.42, "neighbours_there_Å": "N 2.00, N 2.08, O 2.36, O 2.44", "guest_moves_Å": 4.6, "film's_largest_move_Å": 0.5, "lesser_sites_passed": 3}, {"top_eV": 0.96, "neighbours_at_the_top_Å": "O 2.01, N 2.25, O 2.30", "next_site_eV": 0.8, "neighbours_there_Å": "O 1.94, O 2.06, O 2.34, O 2.53", "guest_moves_Å": 1.9, "film's_largest_move_Å": 0.2}, {"top_eV": 1.36, "neighbours_at_the_top_Å": "O 1.96, O 2.19, O 2.46", "next_site_eV": 0.66, "neighbours_there_Å": "N 1.89, O 1.95, O 2.17, O 2.53", "guest_moves_Å": 2.5, "film's_largest_move_Å": 0.2}, {"top_eV": 1.12, "neighbours_at_the_top_Å": "N 1.96, O 1.98, O 2.04, N 2.37, Hf 2.48", "next_site_eV": 0.74, "neighbours_there_Å": "N 1.83, O 1.85, O 2.43", "guest_moves_Å": 2.2, "film's_largest_move_Å": 0.2}, {"top_eV": 0.95, "top_is": "a site with next to no barrier beside it", "neighbours_at_the_top_Å": "N 1.89, O 2.03, O 2.30, O 2.48", "next_site_eV": 0.86, "neighbours_there_Å": "N 1.98, O 2.00, O 2.04, Hf 2.55", "guest_moves_Å": 1.0, "film's_largest_move_Å": 0.5, "lesser_sites_passed": 1}], "film's_bonds_changed_at_the_end": {"broken": {"Hf–O": 1}}, "lasting_change_in_the_film_eV": 0.0}}}, "run_times": ["further relaxations at one charge, in r²SCAN at the searches' cutoff, in our DFT code, 2 runs (111 atoms): 85 s each on one H200.", "a stretch of the search for hops, in r²SCAN at the searches' cutoff, in our DFT code, 2 runs (111 atoms): 653 to 1,041 s each on one H200.", "single points in r²SCAN, with the search for lower states, in our DFT code, 6 runs (110 to 111 atoms): 201 to 987 s each on 8 vCPUs (AMD EPYC, Intel Xeon).", "single points in r²SCAN, then r²SCAN+rVV10, then PBEsol, with the search for lower states, in our DFT code, 6 runs (111 atoms): 189 to 356 s each on 8 vCPUs (AMD EPYC, Intel Xeon).", "single points in HSE06, then DD-PBE0, with the search for lower states, in our DFT code, 6 runs (111 atoms): 17 to 36 s each on one H200.", "relaxations of the film with the guest taken out, in r²SCAN at the searches' cutoff, in our DFT code, 2 runs (110 atoms): 345 to 405 s each on 4 vCPUs (AMD EPYC).", "single point with r²SCAN, then the RPA, in our DFT code, 3 runs (111 atoms): 37 to 39 s each on one H200.", "bands that could complete a lower chain, in r²SCAN at the searches' cutoff, in our DFT code (111 atoms): 39 s on one H100."]}